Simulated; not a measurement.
{"formula": "Tl2SrSe2", "space_group": "R-3m", "property": "relaxed structure and formation energy", "method": {"name": "r²SCAN+rVV10", "program": "our DFT code", "known_error": "On layered crystals in our tests, it missed measured formation enthalpies by 0.08 eV per atom and volumes by 1.9% on average. Its competing phases and elements may have used any of our builds. Put on one zero, their energies agreed within 0.13 meV per atom in nine of ten, but about one magnetic run in fifty ended in another state."}, "notes": ["A learned potential took the relaxation's first steps, and DFT finished it. No distortion of lower symmetry was looked for, except any that an order of spins or orbitals brings, so the crystal may be unstable against one.", "The values with spin–orbit coupling rest on a further run, with no atom moved. All the others leave it out. In our tests on six compounds, our DFT code and VASP differed by 0.01 eV per atom on average in the coupling's effect on the formation energy.", "The hull is built from a list of measured and predicted phases of these elements, in the same method. Most of those were relaxed by a learned potential and then loosely by DFT, which in a few left the potential's cell as it was.", "Without spin–orbit coupling, which lowers free atoms of Tl, Pb, Bi and Po, the cohesive energy is too high.", "Our list of phases has no other structure of this formula, so none was compared.", "The gap in r²SCAN+rVV10 is typically 20 to 30% too narrow, by our tests.", "With spin–orbit coupling a gap in r²SCAN+rVV10 is usually too narrow, so it needn't be nearer the real one than the gap without."], "values": {"formation_energy_eV_per_atom": -1.2, "energy_above_hull_meV_per_atom": 9, "cohesive_energy_eV_per_atom": 3.61, "band_gap_eV": 1.6, "gap_is_direct": false, "least_direct_gap_eV": 1.64, "density_g_per_cm3": 6.93, "volume_Å3_per_atom": 31.36, "magnetic_order": "none", "formation_energy_with_spin_orbit_eV_per_atom": -1.159, "band_gap_with_spin_orbit_eV": 1.4, "least_direct_gap_with_spin_orbit_eV": 1.4, "dimensions_of_bonding": 2, "is_polar": false, "nearest_neighbours_Å": {"Tl–Se": 3.04, "Sr–Se": 3.11}, "neighbours": {"Tl": "3 Se at 3.04 Å and 3 Tl at 3.50 Å", "Sr": "6 Se at 3.11 Å [SrSe₆ octahedron]", "Se": "3 Tl at 3.04 Å and 3 Sr at 3.11 Å"}, "lowest_mixture_of_other_formulas": [{"formula": "Tl2Se", "space_group": "P3", "share_of_atoms": 0.6, "formation_energy_eV_per_atom": -0.424, "structure_is_by_analogy": true}, {"formula": "SrSe", "space_group": "Fm-3m", "share_of_atoms": 0.4, "formation_energy_eV_per_atom": -2.388, "structure_is_from": "the Materials Project"}], "energy_above_that_mixture_meV_per_atom": 9}, "structure": {"cell": {"a": 4.404, "c": 27.998}, "sites": [["Tl", "6c", 0, 0, 0.2097], ["Sr", "3a", 0, 0, 0], ["Se", "6c", 0, 0, 0.3972]], "relaxed_in": "r²SCAN+rVV10", "before_relaxation": {"source": "a calculated one from the Alexandria database", "space_group": "R-3m", "cell": {"a": 4.461, "c": 29.171}, "sites": [["Tl", "6c", 0, 0, 0.2135], ["Sr", "3a", 0, 0, 0], ["Se", "6c", 0, 0, 0.395]]}}, "notes_on_the_results": {"notes": ["Through its 3 Se, Tl shares edges with 3 Sr, and corners with 6 Tl (Tl–Se–Tl 93°) and 3 Sr. Through its 6 Se, Sr shares edges with 6 Tl and 6 Sr, and corners with 6 Tl.", "The strongest bonds, judged by their lengths, form layers, and the shortest contact between those is Tl–Tl at 3.50 Å.", "The formation energy is relative to hcp Tl, fcc Sr (ferromagnetic in r²SCAN+rVV10, unlike the real metal; the moments lower that metal by about 8 meV per Sr atom) and trigonal Se.", "No moments survive from a start with parallel spins.", "The band gap is indirect, from Γ to a point near k = (0.46, 0, 1.05). The least direct gap lies at Γ. Here k is in the reciprocal axes of the conventional cell."]}, "run_times": {"relaxation_and_ground_state": ["The learned potential PET-MAD, first guess at the structure, which DFT may not use (5 atoms): 13 s on 4 vCPUs (AMD EPYC).", "Our DFT code, r²SCAN+rVV10 single point, 2 runs (5 atoms): 5 s (49 k-points) and 7 s (50 k-points, spin-polarised) on 4 vCPUs (Intel Xeon).", "Our DFT code, r²SCAN+rVV10 relaxation (5 atoms, 50 k-points, 6 steps): 16 s on 4 vCPUs (Intel Xeon).", "Our DFT code, r²SCAN+rVV10 relaxation (5 atoms, 338 k-points, 5 steps): 11 s on 16 vCPUs (Intel Xeon).", "Our DFT code, r²SCAN+rVV10 single point with band energies, 3 runs (5 atoms, 50 k-points): from 7 s (bands at 15 k-points) to 9 s (bands at 12 k-points) on 4 vCPUs (Intel Xeon), summing to 25 s.", "Our DFT code, r²SCAN+rVV10+SOC single point with band energies (5 atoms, 49 k-points, bands at 10 k-points): 12 s on 4 vCPUs (Intel Xeon).", "Our DFT code, r²SCAN+rVV10+SOC single point with band energies (5 atoms, 49 k-points, with a search for the band edges over many further k-points): 4 s on 16 vCPUs (AMD EPYC).", "Together these used 9.2 vCPU-minutes."]}}